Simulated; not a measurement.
{"formula": "LaAgP4O12", "space_group": "P2_1/c", "property": "dielectric response", "method": {"name": "r²SCAN perturbation theory, at 0 K", "program": "dft", "known_error": "In our tests against measurements, in r²SCAN, electronic permittivities under 5, in transition metals' compounds, were typically 10% off (4 crystals), and static ones under 20 were 4% off (85, mostly measured at room temperature)."}, "notes": ["The indices and the reflectance, at normal incidence, hold well below the gap and above the vibrations, and the polarisability is by Clausius and Mossotti's relation. A single permittivity is a mean over directions, and the single index and the reflectance follow from the mean electronic permittivity. The principal indices are listed lowest first, and the birefringence is their spread.", "Tensors have x along a and y in the plane of a and b, and a Born tensor is that of the atom at its site's listed position, with a row for each direction of the field. An element's sites are numbered in the structure's order.", "The listed frequencies are harmonic, at Γ and transverse, with each degenerate set given once. Stability away from Γ wasn't calculated.", "The remaining notes are on the crystal's structure and ground state.", "r²SCAN puts Cu's and Ag's filled d levels too high, so such a compound's gap is typically 0.8 to 1.5 eV too narrow, and can close."], "values": {"static_permittivity": 7.23, "electronic_permittivity": 2.76, "ionic_permittivity": 4.47, "refractive_index": 1.66, "principal_refractive_indices": [1.648, 1.664, 1.671], "birefringence": 0.023, "reflectance_below_the_gap": 0.062, "electronic_polarisability_Å3_per_formula_unit": 21.6, "static_permittivity_tensor": [[7.67, 0, 0.29], [0, 7.21, 0], [0.29, 0, 6.81]], "electronic_permittivity_tensor": [[2.79, 0, 0.01], [0, 2.72, 0], [0.01, 0, 2.77]], "born_charges_e": [{"site": "Ag", "mean": 1.35, "tensor": [[1.46, 0.08, -0.06], [0.01, 1.11, -0.12], [0.01, -0.04, 1.48]]}, {"site": "La", "mean": 4.31, "tensor": [[4.34, -0.19, 0.01], [0.19, 3.63, 0.09], [0.07, 0.06, 4.97]]}, {"site": "P1", "mean": 3.73, "tensor": [[3.93, 0.23, -0.1], [-0.04, 4.15, 0.68], [0.14, -0.16, 3.1]]}, {"site": "P2", "mean": 3.82, "tensor": [[3.82, 0.09, 0.15], [0.3, 4.17, -0.47], [0.55, 0.25, 3.48]]}, {"site": "P3", "mean": 3.7, "tensor": [[3.72, 0.01, -0.12], [-0.1, 4.0, 0.5], [-0.31, -0.59, 3.39]]}, {"site": "P4", "mean": 3.69, "tensor": [[3.75, 0.25, 0.41], [0.01, 4.13, 0.22], [-0.37, -0.45, 3.18]]}, {"site": "O1", "mean": -1.89, "tensor": [[-1.29, -0.95, 0.02], [-0.82, -3.41, 0.02], [-0.05, 0.05, -0.98]]}, {"site": "O2", "mean": -1.71, "tensor": [[-1.74, -0.24, -0.53], [-0.28, -1.31, -0.64], [-0.56, -0.43, -2.08]]}, {"site": "O3", "mean": -1.8, "tensor": [[-3.18, -0.32, 0.45], [-0.2, -1.0, -0.02], [0.4, 0.18, -1.21]]}, {"site": "O4", "mean": -1.6, "tensor": [[-1.47, -0.14, -0.32], [-0.16, -1.37, -0.57], [-0.42, -0.3, -1.94]]}, {"site": "O5", "mean": -1.71, "tensor": [[-1.74, -0.61, -0.4], [-0.62, -1.7, -0.33], [-0.35, -0.49, -1.68]]}, {"site": "O6", "mean": -1.68, "tensor": [[-1.26, -0.05, -0.18], [-0.1, -1.78, -0.73], [-0.26, -0.82, -2.01]]}, {"site": "O7", "mean": -1.78, "tensor": [[-3.14, 0.3, -0.58], [0.22, -1.1, 0.02], [-0.45, -0.12, -1.11]]}, {"site": "O8", "mean": -1.7, "tensor": [[-1.7, -0.43, 0.34], [-0.38, -1.69, 0.56], [0.37, 0.77, -1.71]]}, {"site": "O9", "mean": -1.63, "tensor": [[-1.42, -0.14, 0.13], [-0.17, -1.77, 0.69], [0.28, 0.75, -1.71]]}, {"site": "O10", "mean": -1.81, "tensor": [[-1.08, 0.7, 0.08], [0.46, -3.31, -0.01], [0.15, 0.05, -1.05]]}, {"site": "O11", "mean": -1.67, "tensor": [[-1.69, 0.26, 0.69], [0.36, -1.49, -0.55], [0.67, -0.37, -1.83]]}, {"site": "O12", "mean": -1.62, "tensor": [[-1.31, -0.02, 0.02], [-0.06, -1.26, 0.64], [0.14, 0.27, -2.3]]}], "infrared_active_frequencies_cm-1": [43, 43, 60, 67, 76, 86, 89, 94, 96, 97, 101, 105, 114, 122, 126, 132, 134, 139, 152, 155, 158, 159, 165, 169, 169, 172, 185, 187, 191, 213, 216, 218, 222, 233, 238, 281, 286, 295, 307, 307, 308, 317, 320, 330, 339, 352, 362, 363, 369, 382, 391, 404, 411, 415, 422, 433, 444, 458, 459, 485, 489, 496, 502, 504, 519, 519, 542, 544, 559, 561, 565, 596, 596, 674, 683, 718, 720, 739, 742, 786, 791, 901, 902, 1001, 1007, 1010, 1048, 1052, 1057, 1071, 1102, 1103, 1111, 1116, 1144, 1148, 1171, 1195, 1195, 1212, 1213, 1222, 1231, 1234, 1297], "permittivity_that_each_adds": [0.07, 0.11, 0.0, 0.32, 0.01, 0.01, 0.03, 0.0, 0.01, 0.06, 0.02, 0.02, 0.0, 0.03, 0.08, 0.01, 0.25, 0.05, 0.11, 0.0, 0.22, 0.19, 0.03, 0.26, 0.43, 0.15, 0.09, 0.23, 0.01, 0.02, 0.0, 0.01, 0.02, 0.0, 0.05, 0.0, 0.02, 0.02, 0.0, 0.0, 0.01, 0.0, 0.0, 0.0, 0.0, 0.02, 0.0, 0.03, 0.01, 0.05, 0.01, 0.01, 0.0, 0.0, 0.01, 0.06, 0.01, 0.19, 0.0, 0.11, 0.02, 0.05, 0.1, 0.08, 0.0, 0.04, 0.0, 0.0, 0.01, 0.0, 0.02, 0.0, 0.0, 0.01, 0.0, 0.01, 0.0, 0.0, 0.01, 0.01, 0.0, 0.0, 0.13, 0.01, 0.15, 0.04, 0.05, 0.0, 0.01, 0.03, 0.0, 0.01, 0.0, 0.0, 0.0, 0.0, 0.0, 0.02, 0.0, 0.03, 0.0, 0.0, 0.09, 0.01, 0.01], "other_optical_frequencies_cm-1": [35, 40, 47, 55, 61, 70, 73, 77, 81, 81, 86, 94, 98, 104, 106, 111, 113, 115, 126, 134, 135, 149, 156, 156, 163, 164, 166, 178, 181, 187, 190, 191, 200, 207, 224, 228, 231, 240, 276, 288, 299, 300, 302, 305, 311, 312, 343, 348, 350, 359, 367, 376, 382, 393, 411, 413, 416, 416, 433, 446, 454, 460, 485, 492, 494, 502, 502, 518, 521, 534, 544, 547, 561, 564, 596, 600, 680, 683, 710, 712, 743, 747, 796, 797, 901, 901, 996, 999, 1003, 1020, 1053, 1057, 1070, 1077, 1104, 1107, 1111, 1111, 1166, 1168, 1192, 1194, 1211, 1216, 1219, 1222, 1236, 1324], "highest_polar_longitudinal_frequency_cm-1": 1317}, "structure": {"cell": {"a": 7.307, "b": 13.232, "c": 12.416, "beta": 125.55}, "sites": [["Ag", "4e", 0.0675, 0.2241, 0.068], ["La", "4e", 0.4619, 0.2155, 0.9758], ["P", "4e", 0.0074, 0.5977, 0.2554], ["P", "4e", 0.119, 0.6139, 0.7367], ["P", "4e", 0.338, 0.6273, 0.1937], ["P", "4e", 0.4278, 0.0875, 0.696], ["O", "4e", 0.0808, 0.5146, 0.7931], ["O", "4e", 0.0869, 0.1411, 0.8962], ["O", "4e", 0.0964, 0.6202, 0.1671], ["O", "4e", 0.1919, 0.6017, 0.4], ["O", "4e", 0.1934, 0.1639, 0.2937], ["O", "4e", 0.2133, 0.6906, 0.8438], ["O", "4e", 0.3037, 0.579, 0.714], ["O", "4e", 0.3183, 0.7102, 0.1058], ["O", "4e", 0.3454, 0.1582, 0.5828], ["O", "4e", 0.3521, 0.5235, 0.1329], ["O", "4e", 0.3592, 0.1063, 0.7861], ["O", "4e", 0.4811, 0.1324, 0.1618]], "relaxed_in": "r²SCAN", "starting_structure": "a measured one from the Crystallography Open Database"}, "ground_state": {"method": "r²SCAN", "program": "dft", "energy_above_hull_meV_per_atom": 0, "magnetic_order": "none"}, "notes_on_the_results": {"notes": ["Of the 4.47 that the ions add to the mean permittivity, 0.43 comes from the vibration at 169 cm⁻¹ (kinetic energy 49% O, 36% La and 14% P). The lowest vibration that adds 0.1 or more is at 43 cm⁻¹ (75% Ag and 13% La), and adds 0.11. The polar vibrations' mean frequency, weighted by what each adds and taken over inverse squares, is 134 cm⁻¹. That leaves out those under 43 cm⁻¹, which together add only 0.07.", "The lowest optical vibration's kinetic energy is 73% Ag and 13% O, and the highest one's 55% O and 45% P.", "The structure's symmetry forbids piezoelectricity."]}, "run_times": {"this_property": ["r²SCAN DFPT Γ-point phonons, permittivity and Born charges with their ground state (72 atoms, 12 k-points, further k-points of its own for the field's response): 11 min on 16 vCPUs (Intel Xeon)."]}}